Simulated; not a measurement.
{"formula": "Na5NpO6", "space_group": "C2/m", "property": "dielectric response", "method": {"name": "r²SCAN perturbation theory, at 0 K", "program": "dft", "known_error": "In our tests against measurements, in r²SCAN, electronic permittivities under 5, in transition metals' compounds, were typically 10% off (4 crystals), and static ones under 20 were 4% off (85, mostly measured at room temperature), but no tested crystal had Pa or a heavier actinide."}, "notes": ["In our tests on crystals that have gaps under 1.5 eV and no Pb or Bi, the electronic permittivity was up to 40% off.", "The indices and the reflectance, at normal incidence, hold well below the gap and above the vibrations, and the polarisability is by Clausius and Mossotti's relation. A single permittivity is a mean over directions, and the single index and the reflectance follow from the mean electronic permittivity. The principal indices are listed lowest first, and the birefringence is their spread.", "Tensors have x along a and y in the plane of a and b, and a Born tensor is that of the atom at its site's listed position, with a row for each direction of the field. An element's sites are numbered in the structure's order.", "The listed frequencies are harmonic, at Γ and transverse, with each degenerate set given once. Stability away from Γ wasn't calculated.", "The values leave out spin–orbit coupling.", "The remaining notes are on the crystal's structure and ground state.", "Where empty 5f levels set the gap, that in r²SCAN can be far narrower than a hybrid functional's, and we haven't tested it against measurement.", "With spin–orbit coupling a gap in r²SCAN is usually too narrow, so it needn't be nearer the real one than the gap without."], "caution": "Some of these results are doubtful; see the notes after them.", "structure": {"cell": {"a": 5.783, "b": 9.939, "c": 5.712, "beta": 110.32}, "sites": [["Na", "2a", 0, 0, 0], ["Na", "4g", 0, 0.3238, 0], ["Na", "4h", 0, 0.1667, 0.5], ["Np", "2d", 0, 0.5, 0.5], ["O", "4i", 0.2887, 0, 0.712], ["O", "8j", 0.2187, 0.3552, 0.7238]], "relaxed_in": "r²SCAN", "starting_structure": "a measured one from the Crystallography Open Database"}, "values": {"static_permittivity": 11.2, "electronic_permittivity": 3.21, "ionic_permittivity": 7.99, "refractive_index": 1.79, "principal_refractive_indices": [1.774, 1.797, 1.806], "birefringence": 0.032, "reflectance_below_the_gap": 0.081, "electronic_polarisability_Å3_per_formula_unit": 15.6, "static_permittivity_tensor": [[15.5, 0, -4.2], [0, 7.94, 0], [-4.2, 0, 10.1]], "electronic_permittivity_tensor": [[3.23, 0, 0.01], [0, 3.26, 0], [0.01, 0, 3.15]], "born_charges_e": [{"site": "Na1", "mean": 1.13, "tensor": [[1.35, 0, 0.08], [0, 0.61, 0], [0.06, 0, 1.44]]}, {"site": "Na2", "mean": 1.16, "tensor": [[0.82, 0, -0.04], [0, 1.21, 0], [-0.02, 0, 1.45]]}, {"site": "Na3", "mean": 0.99, "tensor": [[1.22, 0, 0.02], [0, 1.21, 0], [-0.01, 0, 0.55]]}, {"site": "Np", "mean": 4.47, "tensor": [[4.63, 0, -0.12], [0, 4.56, 0], [-0.03, 0, 4.22]]}, {"site": "O1", "mean": -1.59, "tensor": [[-2.37, 0, 0.99], [0, -0.87, 0], [0.92, 0, -1.53]]}, {"site": "O2", "mean": -1.68, "tensor": [[-1.33, 0.65, -0.48], [0.59, -2.06, 0.86], [-0.46, 0.79, -1.65]]}], "infrared_active_frequencies_cm-1": [59, 141, 156, 205, 219, 224, 245, 250, 269, 300, 312, 323, 348, 357, 359, 519, 528, 579], "permittivity_that_each_adds": [3.94, 0.54, 0.53, 0.0, 0.02, 0.12, 0.3, 0.28, 0.26, 0.01, 0.02, 0.0, 0.27, 0.21, 0.22, 0.49, 0.45, 0.34], "other_optical_frequencies_cm-1": [161, 183, 188, 225, 230, 242, 261, 261, 273, 358, 372, 392, 421, 442, 685], "highest_polar_longitudinal_frequency_cm-1": 683}, "ground_state": {"method": "r²SCAN", "program": "dft", "energy_above_hull_meV_per_atom": 0, "magnetic_order": "none"}, "notes_on_the_results": {"notes": ["The least direct gap is only 1.48 eV in r²SCAN, whose gaps are usually too narrow, so the electronic permittivity and the figures that grow with it may be too large. In our tests r²SCAN's ε∞ was 7% above measurement in GaAs, but 29% in Cu₂O, whose band edge has d states.", "Of the 7.99 that the ions add to the mean permittivity, 3.94 comes from the vibration at 59 cm⁻¹ (kinetic energy 90% Na). The polar vibrations' mean frequency, weighted by what each adds and taken over inverse squares, is 82 cm⁻¹.", "The lowest optical vibration's kinetic energy is 90% Na, and the highest one's 100% O.", "The structure's symmetry forbids piezoelectricity."]}, "run_times": {"this_property": ["r²SCAN DFPT Γ-point phonons, permittivity and Born charges with their ground state (12 atoms, 180 k-points, 6×6×6 k-mesh for the field's response in a reduced basis, 1,440-point k-mesh for the sum of the electric susceptibility): 17 min on 16 vCPUs (Intel Xeon)."]}}